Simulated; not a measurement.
{"formula": "C12H16N2OS", "space_group": "P-1", "property": "orbital make-up of the electronic states", "method": {"name": "r²SCAN+rVV10, with Löwdin's projections of the states", "program": "our DFT code", "known_error": "In our tests on 61 crystals, our DFT code and VASP agreed within 0.05 eV on a centre and 1 point on a share nine times in ten, but another choice of orbitals often changes a share by 10 to 60% of itself, and typically moves a centre by 0.1 eV, or by 0.3 for an early metal's d and 0.7 for a metal's p."}, "notes": ["Our DFT code projects the states on free atoms' orbitals, made orthogonal by Löwdin's method, and our own script averages over energy, so counts and shares are approximate.", "A shell's centre is the mean energy of the middle 80% of its filled states, over all its element's atoms, and its marks are the means around their 10% and 90% points. Its count includes its share of the bonds, so a formally empty shell has one too.", "Energies are from the valence-band top, and states are counted down to −12 eV. A shell may have gaps between its marks, so its centre is a mean and needn't be a level. Weight in a distant band can pull a mark far out, and the centre too.", "The shares of the highest filled and the lowest empty state are means over any states that are degenerate with them. Those within 0.3 eV can differ, since a flatter band nearby can outweigh that state.", "The rest of the states lies in shells that aren't named, such as most elements' outer s, or in no orbital, as between the atoms.", "The remaining notes are on the crystal's structure and ground state.", "In a crystal of molecules, the gap in r²SCAN+rVV10 was typically 35 to 45% narrower than by G₀W₀ in our tests."], "caution": "Some of these results are doubtful; see the notes after them.", "structure": {"cell": {"a": 7.596, "b": 8.307, "c": 10.078, "alpha": 103.11, "beta": 89.8, "gamma": 109.31}, "sites": [["C", "2i", 0.0381, 0.3232, 0.3514], ["C", "2i", 0.1633, 0.9908, 0.7044], ["C", "2i", 0.2086, 0.446, 0.4424], ["C", "2i", 0.2184, 0.2069, 0.0477], ["C", "2i", 0.2431, 0.7574, 0.1022], ["C", "2i", 0.2579, 0.6385, 0.9849], ["C", "2i", 0.2833, 0.6236, 0.4079], ["C", "2i", 0.3876, 0.014, 0.302], ["C", "2i", 0.402, 0.8892, 0.173], ["C", "2i", 0.4058, 0.2184, 0.9959], ["C", "2i", 0.4242, 0.1016, 0.8773], ["C", "2i", 0.432, 0.6513, 0.9361], ["H", "2i", 0.0505, 0.1311, 0.4445], ["H", "2i", 0.1082, 0.7462, 0.1431], ["H", "2i", 0.1174, 0.1947, 0.966], ["H", "2i", 0.1341, 0.5361, 0.9305], ["H", "2i", 0.1611, 0.0921, 0.0908], ["H", "2i", 0.1702, 0.4585, 0.5484], ["H", "2i", 0.1751, 0.6836, 0.41], ["H", "2i", 0.2243, 0.8414, 0.8158], ["H", "2i", 0.2287, 0.3247, 0.1259], ["H", "2i", 0.2433, 0.9808, 0.3296], ["H", "2i", 0.3146, 0.3819, 0.435], ["H", "2i", 0.3338, 0.6125, 0.306], ["H", "2i", 0.3998, 0.7117, 0.4803], ["H", "2i", 0.4428, 0.5559, 0.8457], ["H", "2i", 0.4368, 0.1498, 0.2913], ["H", "2i", 0.4737, 0.0088, 0.3866], ["O", "2i", 0.0449, 0.6302, 0.7283], ["N", "2i", 0.0168, 0.847, 0.6342], ["N", "2i", 0.2611, 0.9671, 0.8035], ["S", "2i", 0.2047, 0.184, 0.6627]], "relaxed_in": "r²SCAN+rVV10", "starting_structure": "a measured one from the Crystallography Open Database"}, "values": {"filled_shells": {"C 2p": {"electrons_per_atom": 2.8, "centre_eV": -4.72, "lower_mark_eV": -8.7, "upper_mark_eV": -1.4}, "H 1s": {"electrons_per_atom": 0.7, "centre_eV": -5.27, "lower_mark_eV": -9.8, "upper_mark_eV": -2.9}, "O 2p": {"electrons_per_atom": 4.6, "centre_eV": -3.72, "lower_mark_eV": -7.4, "upper_mark_eV": -1.3}, "N 2p": {"electrons_per_atom": 3.6, "centre_eV": -6.03, "lower_mark_eV": -10.3, "upper_mark_eV": -1.3}, "S 3p": {"electrons_per_atom": 4.4, "centre_eV": -1.14, "lower_mark_eV": -4.7, "upper_mark_eV": 0.0}}, "shares_within_0.3_eV_of_the_valence_band_top_percent": {"S 3p": 67, "C 2p": 24, "N 2p": 3, "O 2p": 3, "H 1s": 2, "the rest": 2}, "shares_within_0.3_eV_of_the_conduction_band_bottom_percent": {"C 2p": 52, "O 2p": 14, "S 3p": 12, "N 2p": 12, "H 1s": 4, "the rest": 5}, "shares_of_the_highest_filled_state_percent": {"S 3p": 78, "C 2p": 15, "N 2p": 3, "H 1s": 1, "O 2p": 1, "the rest": 2}, "shares_of_the_lowest_empty_state_percent": {"C 2p": 52, "O 2p": 14, "N 2p": 11, "S 3p": 11, "H 1s": 6, "the rest": 6}}, "ground_state": {"method": "r²SCAN+rVV10", "program": "our DFT code", "energy_above_hull_meV_per_atom": 125, "magnetic_order": "none"}, "notes_on_the_results": {"notes": ["What a shell has below the lowest energy that is counted, as in the 2s bands of N, O and F, is left out, so its count can be short. That limit may run through a band here, so the marks and centres of N 2p may depend on it."]}, "run_times": {"this_property": ["Our DFT code, r²SCAN+rVV10 single point with density of states (64 atoms, 48 k-points, 384-point k-mesh for the density of states): 94 s on 16 vCPUs (AMD EPYC)."]}}